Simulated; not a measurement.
{"property": "capture of carriers at a defect's level", "host": "bixbyite In₂O₃", "formula": "In2O3", "space_group": "Ia-3", "defect": "Co on a site of In", "symbol": "Co_In", "level": "(0/-1)", "lies_on": "site 1 of In's 2 kinds (6 O at a mean 2.18 Å in the crystal)", "series": ["Capture at the levels of Co_In in bixbyite In₂O₃", "Capture at the (0/-1) level of Co_In in bixbyite In₂O₃, alone and with a neighbouring defect", "Capture at the (0/-1) level of defects on a site of In in bixbyite In₂O₃", "Capture at the (0/-1) level of Co on a cation's site, in several hosts"], "method": "Every value is calculated by DFT, and not measured, in our plane-wave PAW DFT code. Each is under its method's name: the screened hybrid HSE06; DD-r²SCAN, which is r²SCAN with a share of 1/ε∞ = 0.232 of unscreened exact exchange; the middle-range hybrid HISS; or plain r²SCAN, whose gap is too narrow. The cell has 160 sites, on r²SCAN's lattice, with one mean-value k-point and smooth cutoffs centred on 510 eV (HSE06 and HISS) and 540 eV (DD-r²SCAN and r²SCAN). Each charge's start came from a search of many sites, shapes and spins in r²SCAN and HSE06. HSE06 relaxed those starts. To find two states that a downhill path joins, one charge's structure is then given the other charge and relaxed. Each method relaxed both states at those spins, and followed each along the line through the minima, with closed shells kept unpolarised. Lower electronic states were searched for at both minima's structures, and not at the other points. The points take a looser SCF tolerance than the default, which moved a test's energy by under 0.2 meV. Where the carrier leaves its orbital on the defect, the difference of the two curves is extended as a straight line. Levels have Kumagai and Oba's correction (Phys. Rev. B 89, 195205), and count from that method's own band edges. The ions beyond the cell are added, as a second vibration that a point charge displaces, to the relaxation energies, Huang–Rhys factors, light, barriers and cross-sections. Cross-sections follow Alkauskas, Yan and Van de Walle (Phys. Rev. B 90, 075202), on each method's anharmonic curves. All take HSE06's electron–phonon coupling with the bands within 26 meV of the edge, uncorrected for the cell's charge, and a point charge's Sommerfeld factor at HSE06's harmonic mean mass. That analysis is by our own code. There is no spin–orbit coupling, dispersion term, vibrational entropy or narrowing of the gap by vibrations.", "lab_check": {"result": "This kind missed most of the marks that were set before it was compared with measurements. Only its levels passed. The figures are HSE06's, mostly for Si, Ge and GaN, and no gate oxide or silicon nitride was checked.", "levels": "Passed in HSE06 and DD-r²SCAN, and missed in the other two. 55 of 57 were found, and missed by 0.13 eV on average (10% of the gap), and by up to 0.67. DD-r²SCAN's missed by 0.13, HISS's by 0.18 and r²SCAN's by 0.28. Differences within a host missed by 0.14 eV, which is 90% of their mean size, though those over 0.2 eV had the right sign in 93% of pairs. The only three in oxides (Ga₂O₃ and ZnO) were all about 0.4 eV too shallow (34 to 71% of their depth). HSE06's gaps of GaN and AlN are 8% too narrow, and the other hybrids' 5 to 16% too wide. Oxides' gaps may be further off.", "relaxation_energies": "Missed. 20 were too large by 0.17 eV on average (53% of the measured mean), as an offset and not a factor, and the other hybrids' were larger still. In GaN about 0.07 eV of that comes from how the measured ones are defined. Changes within a host were good to 28%, and those over 0.1 eV had the right sign in 96% of pairs. Ten phonon energies were 37% too low, largely as they leave out the ions beyond the cell.", "light": "Missed. All 16 energies were too low, by 0.45 eV on average (17%; DD-r²SCAN's missed by 12% and HISS's by 11%) and by up to 1.3 in ZnO, though changes over 0.2 eV within a host all had the right sign. Ten widths in GaN were within 11% on average, but their order was unreliable.", "cross_sections": "Missed badly. 30 of 44 got a value. The 16 that release under three times their relaxation energy were off by a median factor of 10, and by up to 10⁵. The other 14 were off by a median factor of about 6,000, and by up to 10¹⁰ or more, nearly all too low, as were all 7 at attractive centres.", "barriers": "Missed. The cross-sections' own had a value for only 11, which missed by 0.02 eV on average, or as much as their size. Of the 16 classical barriers on the curves, 8 were under 0.1 eV, and the rest were 0.12 to 2.3 eV. So a high barrier or a small cross-section here doesn't show that the real capture is slow."}, "known_error": "A random sample, of 69 levels of 25 defects, was repeated in HSE06 in a cell about twice as large, at one k-point. In gaps over 2 eV the levels moved by 0.3% of the gap on average, the relaxation energies by 1.5% of their mean and the barriers by 5% of theirs. In narrower gaps those were 1.3%, 7% and 27%, the last mostly in a few cases. Cross-sections typically moved under twofold, but at worst by over 10⁵ (in Ge). By the later, fuller set of those repeats, about one in nine distances between the minima, and one in seven Huang–Rhys factors, moved by 10% or more. Searching 26 crossings in all coordinates changed their barriers by about 20% of their mean, and lowered 5 by over 0.1 eV. In a small cell, VASP's HSE06 repeated 172 sums of the two relaxation energies to 0.3% of their mean in the wider gaps, and to 0.5% in the narrower. In one more it ended in another electronic state, and was 55% higher. A barrier that rests on an extended curve is rough. Searching 47 defects again, with three times the random moves, found a state that was over 0.1 eV lower at 5 of their 154 stable charges (3%), all in oxides.", "definitions": "Q is the mass-weighted distance along the straight line from the higher charge's minimum (x = 0) to the lower's (x = 1). A charge's relaxation energy is its energy at the other's structure above its own minimum. Its phonon energy is from the cell's curvature along Q about that minimum, and its Huang–Rhys factor counts the phonons in its relaxation. A barrier on the curves is the least classical energy at which the two states meet, with the carrier at its band's edge. Tunnelling or a crossing off the line can make a real activation energy far lower, and a repulsive centre's field adds to it. Marcus's is (released − λ)²/4λ, for the mean relaxation energy λ, where the two are within twofold. A capture is inverted if it releases more than the final charge's relaxation energy. Light's energies are vertical ones, between the level and that band's edge. They're given where they lie in the gap and both charges keep the carrier on the defect, and don't show that it glows. A width is at half height, for a Gaussian. It takes one vibration along the line for all those in the cell, and so is narrower than they would give wherever soft and stiff ones both take part. A cross-section is for direct capture by many phonons alone, into one final structure, and is the coefficient over √(3kT/m), with the density-of-states mass. It leaves out capture through excited or hydrogen-like states, other vibrations, Auger capture and light, so a real one can be far larger. The carrier is taken to be in its band, though many oxides trap holes by themselves. A host's atom between the sites, with an empty site beside it, has sometimes just swung aside by about 1 Å, with its bonds whole. A small v is a vacancy.", "notes_with_values_in_HSE06_unless_they_name_another_method": ["In this host HSE06 traps a hole with no defect, about 0.12 eV from its band's edge. So a defect binds one only by as much as its level is deeper than that.", "Some of these results are doubtful; see the notes after them."], "band_gap_eV": {"HSE06": 2.6, "DD-r²SCAN": 3.52, "HISS": 3.55, "r²SCAN": 1.67}, "level_above_valence_band_eV": {"HSE06": 2.05, "DD-r²SCAN": 2.46, "HISS": 2.18, "r²SCAN": 1.72}, "distance_between_the_minima_u½Å": {"HSE06": 1.54, "DD-r²SCAN": 1.61, "HISS": 1.67, "r²SCAN": 1.28}, "longest_move_of_an_atom_Å": {"HSE06": 0.16, "DD-r²SCAN": 0.17, "HISS": 0.18, "r²SCAN": 0.12}, "part_of_each_relaxation_energy_from_ions_beyond_the_cell_eV": 0.22, "states": [{"charge": 0, "net_spin_μB": 4, "structure_in_HSE06": "One Co lies on a 6-fold site of In, with 6 O at 2.02 to 2.09 Å.", "relaxation_energy_eV": {"HSE06": 0.86, "DD-r²SCAN": 0.93, "HISS": 1.01, "r²SCAN": 0.68}, "phonon_energy_meV": {"HSE06": 50, "DD-r²SCAN": 51, "HISS": 51, "r²SCAN": 50}, "Huang_Rhys_factor": {"HSE06": 16.0, "DD-r²SCAN": 17.0, "HISS": 18.0, "r²SCAN": 12.0}}, {"charge": -1, "net_spin_μB": 3, "structure_in_HSE06": "One Co lies on a 6-fold site of In, with 6 O at 2.17 Å.", "relaxation_is_a_rough_one_from_an_extended_curve_in": "r²SCAN", "relaxation_energy_eV": {"HSE06": 0.87, "DD-r²SCAN": 0.94, "HISS": 1.02, "r²SCAN": 0.61}, "phonon_energy_meV": {"HSE06": 46, "DD-r²SCAN": 46, "HISS": 47, "r²SCAN": 47}, "Huang_Rhys_factor": {"HSE06": 17.0, "DD-r²SCAN": 19.0, "HISS": 20.0, "r²SCAN": 11.0}}], "electron_capture": {"reaction": "Co_In(0) + e⁻ → Co_In(-1)", "centre": "neutral", "energy_released_eV": {"HSE06": 0.55, "DD-r²SCAN": 1.06, "HISS": 1.37, "r²SCAN": -0.05}, "barrier_on_the_curves_eV": {"HSE06": 0.03, "DD-r²SCAN": 0.0, "HISS": 0.03}, "Marcus's_barrier_eV": {"HSE06": 0.03, "DD-r²SCAN": 0.0, "HISS": 0.03, "r²SCAN": 0.19}, "emitted_light_eV": {"DD-r²SCAN": 0.12, "HISS": 0.35}, "absorbed_light_that_frees_the_carrier_eV": {"HSE06": 1.42, "DD-r²SCAN": 1.99, "HISS": 2.37, "r²SCAN": 0.63}, "doubts_on_the_cross_section": "The coupling along the line is very weak, as it is where symmetry forbids it, so other vibrations, or a band just past the edge, may carry the capture. In HSE06 and HISS the curves cross close to the minimum at which the coupling was taken, where a coupling that is linear in the move vanishes, so the cross-section may be off tenfold or more, mostly by being too small.", "direct_multiphonon_cross_section_at_300_K_cm²": {"HSE06": 4.5e-20, "HISS": 3.7e-20, "r²SCAN": 8.4e-22}, "its_range_among_the_hybrids_in_decades": 0.1, "in_HSE06": {"coupling_eV_per_u½Å": 0.001, "coupling_taken_at": "Co_In(0)", "Sommerfeld_factor_at_300_K": 1.0, "coefficient_at_300_K_cm³_per_s": 1.1e-12, "cross_section_cm²": {"150 K": 5.2e-20, "450 K": 4.2e-20}, "its_activation_energy_near_300_K_eV": 0.0}}, "hole_capture": {"reaction": "Co_In(-1) + h⁺ → Co_In(0)", "centre": "attractive", "energy_released_eV": {"HSE06": 2.05, "DD-r²SCAN": 2.46, "HISS": 2.18, "r²SCAN": 1.72}, "barrier_rests_on_an_extended_curve_in": "HSE06, DD-r²SCAN, HISS and r²SCAN", "Marcus's_barrier_eV": {"HSE06": 0.41, "DD-r²SCAN": 0.62, "HISS": 0.34, "r²SCAN": 0.45}, "emitted_light_eV": {"HSE06": 1.19, "DD-r²SCAN": 1.53, "HISS": 1.17, "r²SCAN": 1.04}, "absorbed_light_that_frees_the_carrier_eV": {"DD-r²SCAN": 3.4, "HISS": 3.19}, "doubts_on_the_cross_section": "An attractive centre often captures much faster through its hydrogen-like states.", "direct_multiphonon_cross_section_at_300_K_cm²": {"HSE06": 1.1e-16, "DD-r²SCAN": 1.9e-18, "HISS": 4.3e-16, "r²SCAN": 1.5e-16}, "its_range_among_the_hybrids_in_decades": 2.4, "in_HSE06": {"coupling_eV_per_u½Å": 0.033, "coupling_taken_at": "Co_In(0)", "Sommerfeld_factor_at_300_K": 33.0, "coefficient_at_300_K_cm³_per_s": 5.9e-10, "cross_section_cm²": {"150 K": 5.1e-17, "450 K": 3.7e-16}, "its_activation_energy_near_300_K_eV": 0.06}}, "agreement_between_methods": {"the_level_lies": {"in the gap's upper half": "HSE06, DD-r²SCAN and HISS", "outside the gap": "r²SCAN"}, "the_lower_barrier_on_the_curves_is": {"the electron's": "HSE06, DD-r²SCAN, HISS and r²SCAN"}, "the_electron's_capture_is": {"not inverted": "HSE06 and r²SCAN", "inverted": "DD-r²SCAN and HISS"}, "the_hole's_capture_is": {"inverted": "HSE06, DD-r²SCAN, HISS and r²SCAN"}, "range_of_λ_among_the_hybrids_as_percent_of_its_mean": 16}, "atoms_in_HSE06": {"orbital_that_takes_the_carrier": "By Löwdin's projections at x = 0.5 and one k-point, which can make like atoms differ, it has 93% on Co1 (mostly d), and 0% on the half of the atoms that is furthest from the defect.", "bonds_and_near_distances_that_change_most_Å_from_0_to_-1": ["O1–Co1 2.018 → 2.172", "O2–Co1 2.018 → 2.172", "O3–Co1 2.086 → 2.173", "O4–Co1 2.086 → 2.173", "O5–Co1 2.088 → 2.173", "O6–Co1 2.088 → 2.173"], "columns": "atom | place at x = 0, in Å from the defect's middle | move to x = 1, in Å | moments at x = 0 and 1, in μB | Bader charges likewise", "nearest_atoms": ["Co1 | 0.00 0.00 0.00 | 0.00 0.00 0.00 | 3.22 2.74 | 1.81 1.41", "O1 | -1.27 0.86 -1.31 | -0.07 0.11 -0.09 | 0.13 0.03 | -1.28 -1.31", "O2 | 1.27 -0.86 1.31 | 0.07 -0.11 0.09 | 0.13 0.03 | -1.28 -1.31", "O3 | -1.36 -1.30 0.90 | -0.05 -0.04 0.07 | 0.10 0.03 | -1.29 -1.31", "O4 | 1.36 1.30 -0.90 | 0.05 0.04 -0.07 | 0.10 0.03 | -1.29 -1.31", "O5 | -0.90 1.35 1.31 | -0.07 0.05 0.03 | 0.10 0.03 | -1.29 -1.31", "O6 | 0.90 -1.35 -1.31 | 0.07 -0.05 -0.03 | 0.10 0.03 | -1.29 -1.31"]}, "curves_in_HSE06": {"columns": "x | Q in u½Å | the cell's energy in eV above its own minimum, of Co_In(0) | of Co_In(-1). Brackets mark a point that the curve leaves out, as one charge's electrons are changing their state there or before it, and a dash one that wasn't obtained.", "points": ["-1.74 | -2.68 | 2.623 | –", "-1.32 | -2.02 | 1.420 | –", "-0.89 | -1.37 | 0.619 | (1.907)", "-0.45 | -0.70 | 0.153 | 1.397", "0.00 | 0.00 | 0.000 | 0.644", "0.25 | 0.38 | 0.043 | 0.357", "0.50 | 0.77 | 0.168 | 0.156", "0.75 | 1.15 | 0.368 | 0.038", "1.00 | 1.54 | (0.639) | 0.000", "1.48 | 2.27 | (1.332) | 0.133", "2.02 | 3.10 | – | 0.586", "2.59 | 3.98 | – | 1.384", "3.22 | 4.94 | – | 2.580"]}, "host_crystal": {"primitive_cell_Å": ["5.0785 5.0785 5.0785", "5.0785 -5.0785 -5.0785", "-5.0785 5.0785 -5.0785"], "supercell_matrix": [[-1, 1, 0], [-1, -1, -2], [-1, -2, -1]], "nearest_image_Å": 14.4, "means_over_directions_in_r²SCAN": {"optical_permittivity": 4.31, "static_permittivity": 10.5, "mean_longitudinal_optical_phonon_meV": 70}, "masses_of_one_band_and_valley_in_HSE06": {"electron": {"density_of_states": 0.22, "harmonic_mean": 0.22}, "hole": {"density_of_states": 5.0, "harmonic_mean": 4.4}}}, "notes_on_the_results": {"notes_with_values_in_HSE06_unless_they_name_another_method": ["In r²SCAN the search's lowest Co_In(0) had a net spin of 0 μB, but that method's values here are at HSE06's spin.", "At its own structure Co_In(0) has a lower electronic state than the one whose values are given: by 0.14 eV in r²SCAN (net spin 0 μB).", "In HSE06, DD-r²SCAN, HISS and r²SCAN the carrier changes its orbital on the defect between the minima. The curves keep to one orbital, so barriers beyond that change are less sure.", "In HSE06, DD-r²SCAN, HISS and r²SCAN a second electron changes its orbital between the two states, so a real capture probably passes through an excited state.", "In r²SCAN the level lies outside the gap, so one of the two charges would give up its carrier to a band."]}, "run_times": ["HSE06 relaxation and search for lower electronic states in our DFT code, 3 runs (160 atoms): 38 to 115 s each on one H100.", "HSE06 in our DFT code: both charges' relaxations, the points of both curves, and the searches for lower electronic states (160 atoms): 431 s on one H100.", "HSE06 relaxation of the perfect supercell, and band edges in the primitive cell, in our DFT code (160 atoms): 18 s on one H200.", "HSE06 electron–phonon couplings with the band edges in our DFT code (160 atoms): 208 s on one H100.", "DD-r²SCAN in our DFT code: both charges' relaxations, the points of both curves, and the searches for lower electronic states (160 atoms): 595 s on one H100.", "DD-r²SCAN relaxation of the perfect supercell, and band edges in the primitive cell, in our DFT code (160 atoms): 17 s on one H100.", "HISS in our DFT code: both charges' relaxations, the points of both curves, and the searches for lower electronic states (160 atoms): 521 s on one H100.", "HISS relaxation of the perfect supercell, and band edges in the primitive cell, in our DFT code (160 atoms): 38 s on one H200.", "r²SCAN in our DFT code: both charges' relaxations, the points of both curves, and the searches for lower electronic states (160 atoms): 2,948 s on 32 vCPUs (AMD EPYC 9755).", "r²SCAN relaxation of the perfect supercell, and band edges in the primitive cell, in our DFT code (160 atoms): 28 s on 32 vCPUs (AMD EPYC)."]}